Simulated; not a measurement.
{"formula": "HfMoSi", "space_group": "Pnma", "property": "shifts of the vibrations at Γ with pressure", "method": {"name": "harmonic modes at Γ, from force constants by perturbation theory in r²SCAN, in cells with 2% less and more volume, with the shape and atoms relaxed", "program": "The DFT code, with our own scripts for the modes and their slopes", "known_error": "In our only test on a metal, Sb, the slope was nearly twice the measured one, while in 14 insulators without moments, half of 62 measured slopes, all under 10 cm⁻¹ per GPa, were met within 0.4."}, "notes": ["A Grüneisen parameter is −d ln ν/d ln V, and a slope is that times the frequency over the bulk modulus, both at zero pressure and 0 K.", "In our tests, two codes' Grüneisen parameters differed by up to 0.15 for lines above 170 cm⁻¹, and mostly by up to 0.4 for those from 90 to 150, and none under 90 was compared. For a line near 90 cm⁻¹ that pressure softens fast, they were −5.9 and −4.4.", "In our tests on 20 non-magnetic metals in r²SCAN, 1.5 times the k-points along each axis changed the highest line's Grüneisen parameter by 3% or less in 18, and by 10 and 14% in the other two.", "The k-points can move a metal's low modes far: in our tests a denser mesh raised one by half in one metal, and made a large imaginary one real in another.", "The values leave out spin–orbit coupling."], "caution": "Some of these results are doubtful; see the notes after them.", "structure": {"cell": {"a": 6.928, "b": 3.486, "c": 8.174}, "sites": [["Hf", "4c", 0.044, 0.25, 0.1674], ["Mo", "4c", 0.1338, 0.25, 0.5625], ["Si", "4c", 0.2565, 0.25, 0.8631]], "relaxed_in": "r²SCAN", "starting_structure": "a calculated one from the Materials Project"}, "values": {"highest_mode_slope_cm-1_per_GPa": 3.5, "highest_mode_gruneisen_parameter": 1.64, "least_gruneisen_parameter_of_modes_from_50_cm-1": 1.3, "modes": [{"frequency_cm-1": 101, "symmetry": "Ag", "allowed_in": "Raman", "gruneisen_parameter": 1.6, "slope_cm-1_per_GPa": 0.8, "kinetic_energy_and_motion": "Hf 90%"}, {"frequency_cm-1": 110, "symmetry": "B3u", "allowed_in": "infrared", "gruneisen_parameter": 1.5, "slope_cm-1_per_GPa": 0.8, "kinetic_energy_and_motion": "Hf 98%"}, {"frequency_cm-1": 115, "symmetry": "B1g", "allowed_in": "Raman", "gruneisen_parameter": 1.7, "slope_cm-1_per_GPa": 1.0, "kinetic_energy_and_motion": "Hf 95%"}, {"frequency_cm-1": 116, "symmetry": "Ag", "allowed_in": "Raman", "gruneisen_parameter": 1.6, "slope_cm-1_per_GPa": 1.0, "kinetic_energy_and_motion": "Hf 83%"}, {"frequency_cm-1": 123, "symmetry": "B1u", "allowed_in": "infrared", "gruneisen_parameter": 1.4, "slope_cm-1_per_GPa": 0.9, "kinetic_energy_and_motion": "Hf 78%, Mo 18%"}, {"frequency_cm-1": 125, "symmetry": "B2g", "allowed_in": "Raman", "gruneisen_parameter": 1.8, "slope_cm-1_per_GPa": 1.1, "kinetic_energy_and_motion": "Hf 97%"}, {"frequency_cm-1": 130, "symmetry": "Au", "allowed_in": "neither Raman nor infrared", "gruneisen_parameter": 1.7, "slope_cm-1_per_GPa": 1.1, "kinetic_energy_and_motion": "Hf 94%"}, {"frequency_cm-1": 136, "symmetry": "B2g", "allowed_in": "Raman", "gruneisen_parameter": 1.8, "slope_cm-1_per_GPa": 1.2, "kinetic_energy_and_motion": "Hf 99%"}, {"frequency_cm-1": 138, "symmetry": "B3g", "allowed_in": "Raman", "gruneisen_parameter": 1.8, "slope_cm-1_per_GPa": 1.3, "kinetic_energy_and_motion": "Hf 100%"}, {"frequency_cm-1": 154, "symmetry": "B3u", "allowed_in": "infrared", "gruneisen_parameter": 1.7, "slope_cm-1_per_GPa": 1.4, "kinetic_energy_and_motion": "Mo 60%, Hf 36%"}, {"frequency_cm-1": 158, "symmetry": "Au", "allowed_in": "neither Raman nor infrared", "gruneisen_parameter": 1.3, "slope_cm-1_per_GPa": 1.1, "kinetic_energy_and_motion": "Mo 88%"}, {"frequency_cm-1": 167, "symmetry": "B1u", "allowed_in": "infrared", "gruneisen_parameter": 1.6, "slope_cm-1_per_GPa": 1.4, "kinetic_energy_and_motion": "Mo 51%, Hf 39%"}, {"frequency_cm-1": 177, "symmetry": "B2u", "allowed_in": "infrared", "gruneisen_parameter": 1.71, "slope_cm-1_per_GPa": 1.5, "kinetic_energy_and_motion": "Mo 61%, Hf 38%"}, {"frequency_cm-1": 181, "symmetry": "B3g", "allowed_in": "Raman", "gruneisen_parameter": 1.75, "slope_cm-1_per_GPa": 1.6, "kinetic_energy_and_motion": "Mo 88%"}, {"frequency_cm-1": 182, "symmetry": "B1u", "allowed_in": "infrared", "gruneisen_parameter": 1.55, "slope_cm-1_per_GPa": 1.4, "kinetic_energy_and_motion": "Mo 78%, Hf 21%"}, {"frequency_cm-1": 186, "symmetry": "Ag", "allowed_in": "Raman", "gruneisen_parameter": 1.44, "slope_cm-1_per_GPa": 1.4, "kinetic_energy_and_motion": "Mo 68%, Si 16%, Hf 15%"}, {"frequency_cm-1": 199, "symmetry": "B1g", "allowed_in": "Raman", "gruneisen_parameter": 1.67, "slope_cm-1_per_GPa": 1.7, "kinetic_energy_and_motion": "Mo 94%"}, {"frequency_cm-1": 214, "symmetry": "Ag", "allowed_in": "Raman", "gruneisen_parameter": 1.9, "slope_cm-1_per_GPa": 2.1, "kinetic_energy_and_motion": "Mo 90%"}, {"frequency_cm-1": 216, "symmetry": "B2g", "allowed_in": "Raman", "gruneisen_parameter": 1.97, "slope_cm-1_per_GPa": 2.2, "kinetic_energy_and_motion": "Mo 93%"}, {"frequency_cm-1": 219, "symmetry": "B3u", "allowed_in": "infrared", "gruneisen_parameter": 1.66, "slope_cm-1_per_GPa": 1.9, "kinetic_energy_and_motion": "Mo 99%"}, {"frequency_cm-1": 233, "symmetry": "B2g", "allowed_in": "Raman", "gruneisen_parameter": 1.47, "slope_cm-1_per_GPa": 1.7, "kinetic_energy_and_motion": "Mo 92%"}, {"frequency_cm-1": 340, "symmetry": "B2g", "allowed_in": "Raman", "gruneisen_parameter": 1.43, "slope_cm-1_per_GPa": 2.5, "kinetic_energy_and_motion": "Si 89%; stretches Mo–Si"}, {"frequency_cm-1": 345, "symmetry": "B1u", "allowed_in": "infrared", "gruneisen_parameter": 1.35, "slope_cm-1_per_GPa": 2.4, "kinetic_energy_and_motion": "Si 95%"}, {"frequency_cm-1": 347, "symmetry": "Ag", "allowed_in": "Raman", "gruneisen_parameter": 1.53, "slope_cm-1_per_GPa": 2.7, "kinetic_energy_and_motion": "Si 87%"}, {"frequency_cm-1": 348, "symmetry": "B3u", "allowed_in": "infrared", "gruneisen_parameter": 1.46, "slope_cm-1_per_GPa": 2.6, "kinetic_energy_and_motion": "Si 92%"}, {"frequency_cm-1": 367, "symmetry": "Au", "allowed_in": "neither Raman nor infrared", "gruneisen_parameter": 1.34, "slope_cm-1_per_GPa": 2.5, "kinetic_energy_and_motion": "Si 94%; stretches Mo–Si"}, {"frequency_cm-1": 370, "symmetry": "B1g", "allowed_in": "Raman", "gruneisen_parameter": 1.39, "slope_cm-1_per_GPa": 2.6, "kinetic_energy_and_motion": "Si 91%; stretches Mo–Si"}, {"frequency_cm-1": 374, "symmetry": "B2u", "allowed_in": "infrared", "gruneisen_parameter": 1.35, "slope_cm-1_per_GPa": 2.6, "kinetic_energy_and_motion": "Si 90%; stretches Mo–Si"}, {"frequency_cm-1": 376, "symmetry": "B3g", "allowed_in": "Raman", "gruneisen_parameter": 1.35, "slope_cm-1_per_GPa": 2.6, "kinetic_energy_and_motion": "Si 88%; stretches Mo–Si"}, {"frequency_cm-1": 399, "symmetry": "B2g", "allowed_in": "Raman", "gruneisen_parameter": 1.6, "slope_cm-1_per_GPa": 3.3, "kinetic_energy_and_motion": "Si 95%; stretches Mo–Si"}, {"frequency_cm-1": 409, "symmetry": "B3u", "allowed_in": "infrared", "gruneisen_parameter": 1.6, "slope_cm-1_per_GPa": 3.3, "kinetic_energy_and_motion": "Si 91%; stretches Mo–Si"}, {"frequency_cm-1": 410, "symmetry": "B1u", "allowed_in": "infrared", "gruneisen_parameter": 1.69, "slope_cm-1_per_GPa": 3.5, "kinetic_energy_and_motion": "Si 81%, Mo 19%; stretches Mo–Si"}, {"frequency_cm-1": 417, "symmetry": "Ag", "allowed_in": "Raman", "gruneisen_parameter": 1.64, "slope_cm-1_per_GPa": 3.5, "kinetic_energy_and_motion": "Si 79%, Mo 20%; stretches Mo–Si"}], "bulk_modulus_GPa": 196, "percent_change_of_axes_for_1_percent_of_volume": {"a": 0.3, "b": 0.4, "c": 0.3}}, "ground_state": {"method": "r²SCAN", "program": "dft", "energy_above_hull_meV_per_atom": 0, "magnetic_order": "none"}, "notes_on_the_results": {"notes": ["If it's really a metal, free electrons largely hide the infrared lines.", "A separate calculation of its harmonic spectrum, by frozen waves, found no imaginary mode at its own wavevectors."]}, "run_times": {"this_property": ["r²SCAN relaxation in a fixed cell, 6 runs (12 atoms, 432 k-points): from 19 s to 52 s (both of those: 4 steps) on 16 vCPUs, summing to 3.4 min.", "r²SCAN DFPT Γ-point phonons with their ground state, 3 runs (12 atoms, 432 k-points): 19 to 44 min each on 16 vCPUs, summing to 1.7 h.", "Together these used 28 vCPU-hours."]}}